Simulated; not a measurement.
{"material": "amorphous SiO₂/largely crystalline HfO₂ with an oxide layer of 50% La and 50% Ta", "family": "dipole layers between amorphous silica and largely crystalline hafnia", "design": {"dopant": "La", "codopant": "Ta", "share": 50}, "added_cations_1e14_per_cm2": {"La": 3.63, "Ta": 3.63}, "method": "Learned potentials made this structure. NEP89 quenched the two films, and PET-MAD relaxed them, and then, with every mass set to 25 u, melted the middle of the stack at 5000 K, held it at 3200 K for 4.5 ps, cooled it to 1400 K in 9 ps and then to 100 K, and relaxed it. r²SCAN at 500 eV (PAW, Γ point, dipole correction) then relaxed it for up to 12 steps, towards 0.12 eV/Å. Atoms tagged 0 stayed where the potentials put them, and those tagged 2 moved as one body. The undoped stacks' and crystalline oxides' values were calculated beforehand in the DFT code, with the same PAW files. A threshold shift is the vacuum step of a blank, which is the same stack with a layer of HfO₂, less this stack's.", "check_against_measurements": "This method missed its check: for six elements, differences between mean shifts were 0.32 V off, where 0.25 was allowed and predicting no change gives 0.44. That supports a large change's direction, and not its size. The other quantities are unchecked.", "limits": "There is no silicon channel, gate metal or fixed charge, and the layer was put at the interface by hand. The potentials have no explicit long-range electrostatics. PET-MAD's energies favour large dipoles more than r²SCAN's do, so it probably exaggerates differences between layers. The slab's free faces can set its gap. The melt's height is fixed by an assumed volume for each oxide, which the added thickness mostly repeats.", "note": "This is one small glass. Its step scatters from glass to glass by 0.6 to 1.2 V, depending on the layer, so only the mean of many is a prediction. A state's shares are as the DFT code divides it among the atoms, and another division would give other shares.", "zero_of_the_shifts": "The blank only adds HfO₂ to HfO₂, which should shift nothing, yet its vacuum step lies 0.26 ± 0.05 V from that of the stack with no layer, for an unknown cause. So the zero of these shifts is unsure by about that much, and those from the blank were mostly more negative than the measured ones.", "threshold_shift_of_all_cells_V": {"mean": -0.384, "standard_error": 0.066, "cells": 128, "mean_from_the_stack_with_no_layer": -0.119}, "r2SCAN": {"vacuum_step_hafnia_less_silica_eV": -1.687, "slab_gap_eV": 3.823, "highest_filled_state_shares": {"O": 0.92, "Si": 0.03, "Hf": 0.01, "Ta": 0.0, "La": 0.04}, "lowest_empty_state_shares": {"O": 0.36, "Si": 0.0, "Hf": 0.12, "Ta": 0.5, "La": 0.02}, "threshold_shift_V": -0.237, "largest_force_left_eV_per_angstrom": 0.107, "dopants": {"La": {"effective_coordination_number": 5.18, "oxygen_bond_angstrom": 2.402, "share_of_its_oxygens_on_Si": 0.42, "share_of_its_oxygens_on_Hf": 0.63}, "Ta": {"effective_coordination_number": 5.79, "oxygen_bond_angstrom": 1.988, "share_of_its_oxygens_on_Si": 0.21, "share_of_its_oxygens_on_Hf": 0.79}}, "Si_O_Si_bridges": 40, "oxygens_on_one_Si": 16, "O_O_bonds": 0}, "structure_from_the_learned_potentials": {"cell_angstrom": [10.5, 10.5, 30.0], "elements": "O O O O O Si O Si O O O O Si O Si O Si O Si O O O O Si O Si Si Si O Si O O O Si O Si Si O Si Si O O Si O O Si O Si O O O O O O O Si Si O O O O Si O O O O O O Si O O Si O O O O Hf O Hf Hf Hf Hf O O O O O O O Hf O O O O O O Hf O Hf Hf O O O O O O Hf O O O O Hf O Hf O O O Hf O Hf O O O O Hf O O O O O Hf Hf Hf O O Hf Hf O O Hf O Hf Hf Hf Ta O O La La O O O O O O O O O Ta Ta La La O O O Ta O O", "tags": "111010001010100110011111111010010001111111010010001100111010000001000010112111222221212221211121221211112122112121212222221122122212111112112112111111111111111111111111", "positions_angstrom": [[4.728, 1.494, 10.772], [2.881, 7.506, 9.998], [5.199, 6.464, 11.175], [7.817, 4.798, 8.194], [6.368, 0.103, 16.169], [1.522, 1.25, 6.444], [5.402, 3.393, 7.938], [4.64, 0.647, 6.575], [3.067, 10.464, 14.127], [2.52, 8.545, 5.624], [3.796, 4.746, 9.933], [1.077, 5.396, 6.924], [4.499, 0.286, 9.645], [9.558, 6.74, 8.156], [8.636, 4.002, 7.038], [9.332, 1.138, 9.521], [9.505, 5.374, 15.967], [3.071, 0.876, 6.33], [10.462, 2.067, 8.797], [2.677, 5.648, 11.933], [7.594, 7.658, 15.4], [7.544, 6.747, 9.992], [0.657, 9.723, 13.457], [9.061, 4.45, 11.616], [7.393, 0.695, 11.284], [6.494, 7.48, 14.261], [1.874, 9.438, 14.486], [1.106, 8.886, 6.341], [7.67, 5.214, 12.048], [4.436, 5.568, 5.942], [0.708, 10.421, 5.881], [0.77, 2.799, 10.007], [4.964, 9.688, 5.941], [10.241, 6.297, 6.736], [1.336, 2.779, 5.838], [5.841, 0.475, 11.599], [3.636, 6.227, 10.76], [8.499, 2.987, 11.249], [0.892, 2.736, 15.438], [8.791, 1.43, 11.037], [0.094, 4.112, 15.881], [9.574, 5.138, 10.218], [2.011, 4.146, 6.47], [5.4, 9.749, 10.559], [1.316, 8.785, 7.968], [4.153, 4.334, 8.422], [3.924, 9.397, 16.349], [5.995, 3.208, 6.413], [0.04, 7.7, 5.958], [4.352, 5.691, 7.563], [8.716, 10.366, 14.292], [10.403, 4.394, 12.532], [7.597, 3.036, 6.307], [9.241, 5.176, 6.069], [2.973, 10.207, 9.559], [10.043, 0.409, 13.632], [6.823, 6.497, 11.453], [9.753, 3.099, 7.779], [6.961, 7.546, 12.696], [5.626, 4.54, 5.548], [3.855, 8.33, 7.862], [4.02, 8.399, 6.233], [4.667, 7.1, 5.497], [5.421, 1.825, 5.809], [1.115, 1.322, 7.989], [2.464, 7.905, 14.421], [2.792, 3.655, 7.824], [5.012, 0.698, 8.159], [2.661, 8.774, 8.885], [3.067, 4.83, 5.428], [1.757, 2.283, 16.751], [8.626, 5.834, 9.124], [5.261, 8.556, 14.462], [3.595, 0.333, 18.73], [2.204, 2.084, 24.57], [2.212, 5.562, 20.976], [4.011, 7.282, 15.788], [9.124, 6.077, 17.432], [7.453, 8.482, 24.143], [2.202, 5.896, 23.048], [0.453, 8.483, 24.146], [0.454, 3.232, 24.145], [7.454, 7.009, 22.755], [0.389, 2.51, 19.122], [0.452, 9.734, 22.561], [9.071, 5.692, 20.728], [0.454, 1.76, 22.756], [5.704, 7.337, 24.569], [0.454, 4.484, 22.563], [6.6, 5.394, 16.561], [9.201, 9.776, 24.517], [9.421, 1.132, 17.364], [0.525, 5.546, 19.096], [10.152, 6.535, 15.088], [9.202, 2.084, 24.569], [7.632, 2.822, 18.65], [3.954, 8.482, 24.146], [7.452, 1.759, 22.755], [3.472, 3.455, 16.289], [5.702, 5.896, 23.047], [2.127, 3.322, 14.472], [2.235, 3.036, 20.657], [5.583, 3.065, 20.282], [5.678, 5.592, 20.932], [2.203, 7.335, 24.572], [5.448, 7.002, 17.204], [5.702, 0.646, 23.045], [9.203, 7.335, 24.571], [5.683, 0.311, 20.869], [3.891, 5.641, 19.036], [3.951, 4.482, 22.564], [0.472, 9.481, 20.46], [7.452, 9.733, 22.56], [2.361, 9.363, 17.537], [3.951, 9.732, 22.562], [1.202, 9.675, 15.968], [2.2, 9.777, 24.52], [2.202, 0.647, 23.046], [0.453, 7.01, 22.756], [9.203, 0.647, 23.044], [5.703, 2.086, 24.57], [5.702, 4.528, 24.522], [2.129, 8.354, 20.698], [5.75, 8.339, 20.682], [7.453, 3.231, 24.146], [3.953, 1.76, 22.756], [5.422, 3.856, 16.77], [3.953, 7.008, 22.759], [7.451, 4.483, 22.562], [2.2, 4.526, 24.522], [5.593, 6.909, 19.241], [9.203, 5.896, 23.047], [7.461, 9.427, 20.463], [9.082, 3.161, 20.619], [3.897, 8.25, 19.023], [4.039, 9.635, 20.492], [3.965, 4.217, 20.441], [9.202, 4.525, 24.519], [9.332, 0.42, 20.751], [7.271, 4.151, 20.315], [5.703, 9.777, 24.519], [0.391, 4.124, 20.498], [2.213, 6.818, 19.306], [3.953, 3.231, 24.147], [2.149, 1.697, 19.211], [4.374, 1.712, 15.76], [2.404, 7.377, 17.261], [1.433, 5.792, 14.068], [1.896, 3.341, 11.704], [5.63, 6.143, 14.764], [9.27, 8.338, 20.707], [3.21, 5.383, 15.721], [0.111, 1.658, 14.546], [8.115, 4.701, 15.528], [9.916, 0.986, 12.108], [7.628, 7.846, 18.947], [5.585, 0.493, 13.174], [0.336, 8.058, 18.821], [9.332, 6.874, 19.204], [4.883, 0.048, 14.938], [8.513, 9.589, 16.345], [5.707, 1.598, 18.044], [1.058, 0.039, 18.754], [6.909, 5.347, 18.697], [3.477, 2.959, 18.458], [9.017, 1.609, 19.056], [2.249, 0.491, 20.895], [7.581, 0.157, 18.883]]}, "structure_after_r2SCAN": {"cell_angstrom": [10.5, 10.5, 30.0], "elements": "O O O O O Si O Si O O O O Si O Si O Si O Si O O O O Si O Si Si Si O Si O O O Si O Si Si O Si Si O O Si O O Si O Si O O O O O O O Si Si O O O O Si O O O O O O Si O O Si O O O O Hf O Hf Hf Hf Hf O O O O O O O Hf O O O O O O Hf O Hf Hf O O O O O O Hf O O O O Hf O Hf O O O Hf O Hf O O O O Hf O O O O O Hf Hf Hf O O Hf Hf O O Hf O Hf Hf Hf Ta O O La La O O O O O O O O O Ta Ta La La O O O Ta O O", "tags": "111010001010100110011111111010010001111111010010001100111010000001000010112111222221212221211121221211112122112121212222221122122212111112112112111111111111111111111111", "positions_angstrom": [[4.681, 1.636, 10.642], [2.853, 7.515, 9.996], [5.148, 6.524, 11.196], [7.817, 4.798, 8.194], [6.206, 0.528, 16.013], [1.522, 1.25, 6.444], [5.402, 3.393, 7.938], [4.64, 0.647, 6.575], [2.978, 10.879, 13.796], [2.52, 8.545, 5.624], [3.85, 4.774, 9.92], [1.077, 5.396, 6.924], [4.448, 0.34, 9.628], [9.558, 6.74, 8.156], [8.636, 4.002, 7.038], [9.296, 1.173, 9.49], [9.365, 5.643, 15.768], [3.071, 0.876, 6.33], [10.462, 2.067, 8.797], [2.613, 5.621, 11.873], [7.449, 7.942, 15.23], [7.492, 6.758, 9.918], [0.564, 10.07, 13.158], [8.962, 4.562, 11.612], [7.355, 0.82, 11.197], [6.386, 7.862, 14.028], [1.807, 9.821, 14.161], [1.106, 8.886, 6.341], [7.634, 5.398, 12.086], [4.436, 5.568, 5.942], [0.708, 10.421, 5.881], [0.738, 2.821, 10.001], [4.964, 9.688, 5.941], [10.241, 6.297, 6.736], [1.336, 2.779, 5.838], [5.799, 0.695, 11.516], [3.608, 6.216, 10.737], [8.308, 3.19, 11.034], [0.753, 3.036, 15.404], [8.695, 1.637, 10.931], [-0.07, 4.372, 15.883], [9.584, 5.264, 10.27], [2.011, 4.146, 6.47], [5.341, 9.873, 10.621], [1.316, 8.785, 7.968], [4.153, 4.334, 8.422], [3.775, 9.82, 16.06], [5.995, 3.208, 6.413], [0.04, 7.7, 5.958], [4.352, 5.691, 7.563], [8.643, 10.647, 14.175], [10.254, 4.423, 12.576], [7.597, 3.036, 6.307], [9.241, 5.176, 6.069], [2.948, 10.221, 9.542], [9.957, 0.719, 13.53], [6.775, 6.621, 11.387], [9.753, 3.099, 7.779], [6.934, 7.819, 12.496], [5.626, 4.54, 5.548], [3.855, 8.33, 7.862], [4.02, 8.399, 6.233], [4.667, 7.1, 5.497], [5.421, 1.825, 5.809], [1.115, 1.322, 7.989], [2.389, 8.292, 14.094], [2.792, 3.655, 7.824], [5.012, 0.698, 8.159], [2.661, 8.774, 8.885], [3.067, 4.83, 5.428], [1.679, 2.576, 16.684], [8.626, 5.834, 9.124], [5.212, 8.996, 14.221], [3.434, 0.837, 18.413], [2.017, 2.603, 24.244], [2.028, 6.051, 20.651], [3.884, 7.711, 15.506], [8.89, 6.445, 17.166], [7.266, 9.0, 23.816], [2.015, 6.414, 22.721], [0.266, 9.001, 23.819], [0.266, 3.75, 23.819], [7.266, 7.527, 22.428], [0.202, 3.012, 18.83], [0.265, 10.252, 22.234], [8.887, 6.201, 20.434], [0.267, 2.279, 22.429], [5.517, 7.855, 24.243], [0.266, 5.002, 22.236], [6.551, 5.91, 16.292], [9.014, 10.294, 24.19], [9.287, 1.609, 17.064], [0.334, 6.048, 18.792], [10.024, 6.762, 14.857], [9.015, 2.603, 24.242], [7.505, 3.351, 18.346], [3.767, 9.0, 23.82], [7.265, 2.278, 22.428], [3.392, 3.941, 16.101], [5.515, 6.414, 22.721], [1.968, 3.674, 14.445], [2.064, 3.534, 20.314], [5.436, 3.578, 20.0], [5.49, 6.105, 20.626], [2.015, 7.854, 24.245], [5.296, 7.486, 16.926], [5.515, 1.165, 22.718], [9.016, 7.853, 24.244], [5.5, 0.828, 20.524], [3.715, 6.142, 18.727], [3.764, 5.0, 22.238], [0.291, 9.978, 20.135], [7.265, 10.251, 22.233], [2.197, 9.836, 17.24], [3.764, 10.25, 22.235], [1.122, 10.091, 15.631], [2.013, 10.295, 24.193], [2.015, 1.165, 22.719], [0.266, 7.528, 22.43], [9.016, 1.165, 22.718], [5.516, 2.604, 24.243], [5.515, 5.046, 24.195], [1.928, 8.843, 20.351], [5.59, 8.853, 20.36], [7.266, 3.75, 23.819], [3.766, 2.278, 22.43], [5.314, 4.37, 16.495], [3.765, 7.526, 22.432], [7.264, 5.001, 22.236], [2.013, 5.045, 24.196], [5.409, 7.41, 18.938], [9.016, 6.414, 22.72], [7.291, 9.921, 20.146], [8.917, 3.663, 20.35], [3.723, 8.751, 18.722], [3.86, 10.154, 20.165], [3.795, 4.712, 20.125], [9.015, 5.043, 24.192], [9.166, 0.929, 20.436], [7.114, 4.659, 20.033], [5.516, 10.296, 24.192], [0.229, 4.614, 20.192], [2.032, 7.301, 18.981], [3.766, 3.749, 23.82], [1.978, 2.2, 18.841], [4.241, 2.17, 15.526], [2.235, 7.848, 16.966], [1.325, 6.128, 13.826], [1.698, 3.225, 11.851], [5.473, 6.551, 14.504], [9.083, 8.828, 20.404], [3.071, 5.825, 15.491], [0.087, 1.94, 14.441], [7.98, 4.987, 15.297], [9.824, 1.42, 12.068], [7.474, 8.389, 18.578], [5.569, 0.94, 13.074], [0.104, 8.554, 18.475], [9.145, 7.353, 18.899], [4.751, 0.491, 14.757], [8.267, 9.981, 16.254], [5.57, 2.12, 17.806], [0.886, 0.508, 18.434], [6.75, 5.866, 18.438], [3.379, 3.49, 18.206], [8.868, 2.118, 18.749], [2.049, 0.99, 20.565], [7.436, 0.662, 18.579]]}, "run_times": ["melt and quench of 2 cells with the learned potential PET-MAD, 64 runs (168 atoms): 2,310 to 6,753 s each on 4 vCPUs (AMD EPYC, Intel Xeon).", "r²SCAN relaxation, 128 runs (168 atoms): 128 to 709 s each on 16 vCPUs (AMD EPYC, Intel Xeon).", "HSE06 single point, 4 runs (168 atoms): 451 to 754 s each on 16 vCPUs (AMD EPYC)."]}